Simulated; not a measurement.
{"formula": "La3CuGeSe7", "space_group": "P6_3", "property": "band gap", "method": {"name": "HSE06, without phonons or spin–orbit coupling, but for the values that name the coupling", "program": "dft", "known_error": "In our tests on 80 compounds of Cu or Ag, HSE06 missed the measured gap by 0.35 eV on average, and was usually too narrow."}, "notes": ["HSE06's band edges were sought on its k-mesh, at points where the ground state's bands lie at or near their edges, and where its own levels pointed to a narrower gap. So a place that symmetry doesn't fix is usually taken from those bands, and is only rough.", "Coordinates of k are in the reciprocal axes of the conventional cell."], "structure": {"cell": {"a": 10.718, "c": 6.154}, "sites": [["La", "6c", 0.1306, 0.3562, 0], ["Cu", "2a", 0, 0, 0.0274], ["Ge", "2b", "1/3", "2/3", 0.4147], ["Se", "2b", "1/3", "2/3", 0.7924], ["Se", "6c", 0.0926, 0.2524, 0.5165], ["Se", "6c", 0.1006, 0.5797, 0.2644]], "relaxed_in": "r²SCAN+rVV10", "starting_structure": "a measured one from the Crystallography Open Database"}, "values": {"band_gap_eV": 2.15, "gap_type": "indirect", "valence_top_at": "near k = (0, 0, 0.14)", "conduction_bottom_at": "near k = (0, 0, 0.35)", "least_direct_gap_eV": 2.21, "least_direct_gap_at": "near k = (0, 0, 0.32)", "band_gap_with_spin_orbit_eV": 2.07}, "measured": ["Measured: band gap 2.0 eV (hexagonal, approximate value)."], "ground_state": {"method": "r²SCAN+rVV10", "program": "dft", "energy_above_hull_meV_per_atom": 0, "band_gap_eV": 1.53, "magnetic_order": "none"}, "notes_on_the_results": {"notes": ["At their nearest, the two edges' k-points lie 0.21 Å⁻¹ apart.", "The gap with spin–orbit coupling is HSE06's, less the 0.08 eV that the coupling takes from the gap in r²SCAN on this structure."]}, "run_times": {"this_property": ["HSE06 single point with band energies (24 atoms, 36 k-points, bands at 6 k-points): 85 s on 32 vCPUs (AMD EPYC).", "r²SCAN single point (24 atoms, 36 k-points): 44 s on 4 vCPUs (AMD EPYC).", "r²SCAN single point (24 atoms, 96 k-points): 24 s on 16 vCPUs (AMD EPYC).", "r²SCAN single point with band energies, 2 runs (24 atoms, 36 k-points): 26 s (bands at 18 k-points) and 40 s (bands at 38 k-points) on 16 vCPUs (AMD EPYC).", "r²SCAN+SOC single point with band energies (24 atoms, 36 k-points, with a search for the band edges over many further k-points): 3.3 min on 16 vCPUs (AMD EPYC).", "Together these used 2.1 vCPU-hours.", "Of these, the runs added for a study of the band edges with spin–orbit coupling (methods run: r²SCAN, r²SCAN+SOC) used 79 vCPU-minutes.", "A calculation may also rest on runs that weren't added for it."]}}